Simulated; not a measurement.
{"formula": "Ca3Mg2Ag4", "space_group": "C2/m", "property": "optical response and colour of a metal", "method": {"name": "r²SCAN", "program": "dft", "known_error": "In our tests on 21 metals, its reflectance near 633 nm missed the measured one by 4 percentage points in the median, but by 19 to 28 in copper, TiN and AuAl₂, and in an earlier test by 38 in VN."}, "notes": ["The spectrum is that of independent particles, without local fields or spin–orbit coupling. The free electrons' damping isn't calculated, but taken as 0.1 eV. The transitions between bands are smeared by 0.1 eV, and their lifetimes, which would smooth peaks and dips, are left out.", "A reflectance is a flat surface's at normal incidence, and the colour is that of its mirror reflection in daylight. They and ε are means over polarisations. The film is free-standing and has that mean ε, and the sunlight is AM1.5G. The sphere is far smaller than the wavelength, and a value for a range is a mean over photon energy.", "r²SCAN puts the filled d bands of Ag too high, so any transitions from them begin too low, in a true metal by some tenths of an eV.", "The lowest plasmon is taken as the first energy at which ε₁ rises through zero with an ε₂ under 2, or under 5 if that zero is sharp. The strongest peak of energy loss can lie far higher."], "values": {"unscreened_plasma_energy_of_free_electrons_eV": 5.04, "least_unscreened_plasma_energy_over_polarisations_eV": 3.93, "polarisation_of_plasmon_and_onset": "in the direction in which the crystal conducts best", "lowest_plasmon_eV": 4.14, "interband_onset_eV": null, "width_of_clear_window_above_plasmon_eV": 0.0, "reflectance_percent": {"450 nm": 76, "550 nm": 77, "633 nm": 76, "650 nm": 77}, "permittivity_at_633_nm": {"ε1": -12, "ε2": 7.5}, "interband_ε2": {"0.5 eV": 95, "0.75 eV": 41, "1 eV": 21, "1.25 eV": 14, "1.5 eV": 10, "2 eV": 7.1, "3 eV": 2.2, "5 eV": 3.5}, "plasmonic_quality_−ε1/ε2_at_633_nm": 1.6, "colour_CIELAB": {"L*": 90, "a*": -1, "b*": 0, "C*": 1}, "sunlight_absorbed_by_an_opaque_piece_percent": 20, "daylight_through_a_10_nm_film_percent": 45, "width_of_hyperbolic_range_eV": 0.0, "absorption_of_a_small_sphere_in_water_um2_per_um3": {"400 to 700 nm": 36, "700 to 1350 nm": 3.7}, "mean_interband_ε2_from_800_to_2500_nm": 30}, "structure": {"cell": {"a": 10.74, "b": 4.584, "c": 9.203, "beta": 96.74}, "sites": [["Ca", "2a", 0, 0, 0], ["Ca", "4i", 0.3738, 0, 0.6134], ["Mg", "4i", 0.3203, 0, 0.2206], ["Ag", "4i", 0.0835, 0, 0.6315], ["Ag", "4i", 0.2765, 0, 0.9153]], "relaxed_in": "r²SCAN", "starting_structure": "a calculated one from the Alexandria database"}, "ground_state": {"method": "r²SCAN", "program": "dft", "energy_above_hull_meV_per_atom": 28, "magnetic_order": "none"}, "notes_on_the_results": {"notes": ["The free electrons' plasma energy is 5.04 eV (5.8 along b, 5.2 at 22° from c and 3.9 at 15° from a). The plasmon is given for light polarised in the direction in which the crystal conducts best. With the transitions between bands, the lowest plasmon lies at 4.14 eV, where that polarisation's ε₁ rises through zero and ε₂, with the free electrons' part, is 1.7.", "Up to 8 eV, the mean ε₂ of the transitions between bands has a local peak of 3.7 at 5.2 eV. For light polarised in the direction in which the crystal conducts best, the ε₂ of the transitions between bands is already over 1 at 0.3 eV, the lowest energy that is looked at, so no onset is given. It is over 1 at the plasmon, so no clear window, in which it would stay under 1, opens there.", "At 633 nm, by axis, ε is −15 + 6.8i at 31° from c, −14 + 4.1i along b and −6.7 + 12i at 24° from a. Depending on the polarisation, the reflectance runs from 60 to 87%, a contrast of 28 points by the unrounded values.", "Between 0.5 and 5 eV, a small sphere of it in water absorbs with its most prominent peak at 3.27 eV, where its cross-section for each volume is 230 μm² per μm³ and ε is −3.3 + 1.1i for the polarisation that absorbs most. The sphere's plasmon needs ε₁ near −3.5 and a small ε₂.", "From 5.14 eV to 5.70 eV, ε₁ is negative for one polarisation and positive for another, and that is the widest of several such stretches. But to count as hyperbolic it has to be larger in size than ε₂ in both, and no such range is 0.05 eV wide. Within that stretch it comes nearest at 5.38 eV, where ε is −0.81 + 4.1i at 31° from c and 0.68 + 3.6i at 24° from a."]}, "run_times": {"this_property": ["r²SCAN single point with independent-particle optics (9 atoms, 288 k-points, 144-point k-mesh for the optics, 143 bands, k·p interpolation between the k-points): 2.7 min on 4 vCPUs (AMD EPYC)."]}}